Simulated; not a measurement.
{"formula": "Ti3Ga2N", "space_group": "P4_132", "property": "plasma frequency and Fermi velocity", "method": {"name": "r²SCAN", "program": "The DFT code and BoltzTraP2 26.3.1", "known_error": "In our tests on 28 metals, its plasma frequencies missed the measured ones by 13% in the median and were mostly too high, most of all in the magnets Fe and FeSn, at 1.7 and 2.6 times the measured."}, "notes": ["BoltzTraP2 interpolated the bands from 182 irreducible k-points. The sums over the Fermi surface are at 300 K, without spin–orbit coupling. The plasma frequency is Drude's, unscreened. All electrons are taken to have one mean free path λ, which isn't calculated. Correlations that make electrons heavier are left out."], "structure": {"cell": {"a": 6.835}, "sites": [["Ti", "12d", 0.125, 0.2098, 0.4598], ["Ga", "8c", 0.0709, 0.0709, 0.0709], ["N", "4a", 0.375, 0.375, 0.375]], "relaxed_in": "r²SCAN", "starting_structure": "a calculated one from the Alexandria database"}, "values": {"plasma_frequency_eV": 2.33, "rms_fermi_velocity_1e5_m_per_s": 2.05, "resistivity_times_mean_free_path_1e-16_ohm_m2": 21.6}, "ground_state": {"method": "r²SCAN", "program": "dft", "energy_above_hull_meV_per_atom": 44, "magnetic_order": "none"}, "notes_on_the_results": {"notes": ["On their own k-mesh, these sums have 0.66 states per eV and atom at the Fermi level."]}, "run_times": {"this_property": ["r²SCAN single point with band energies, 7 runs (24 atoms, 128 k-points): from 10 s (bands at 19 k-points) to 1.8 min (bands at 320 k-points) on 16 vCPUs (AMD EPYC), summing to 6.5 min.", "BoltzTraP2, band interpolation and Boltzmann transport, 4 runs (24 atoms): from 3 s (10 bands, 19 irreducible k-points) to 5 s (11 bands, 182 irreducible k-points) on 4 vCPUs (AMD EPYC), summing to 16 s.", "Together these used 1.8 vCPU-hours."]}}